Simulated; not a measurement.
{"formula": "YAg2Zn2", "space_group": "C2/m", "property": "relaxed structure and formation energy", "method": {"name": "r²SCAN", "program": "dft", "known_error": "On alloys and other crystals with few anions or none in our tests, it missed measured formation enthalpies by 0.05 eV per atom and volumes by 1.5% on average. Its competing phases and elements may have used any of our builds. Put on one zero, their energies agreed within 0.13 meV per atom in nine of ten, but about one magnetic run in fifty ended in another state."}, "notes": ["A learned potential took the relaxation's first steps, and DFT finished it. No distortion of lower symmetry was looked for, except any that an order of spins or orbitals brings, so the crystal may be unstable against one.", "The hull is built from a list of measured and predicted phases of these elements, in the same method. Most of those were relaxed by a learned potential and then loosely by DFT, which in a few left the potential's cell as it was.", "In our tests the cohesive energies of 22 transition metals missed by 0.4 eV per atom on average, and a compound carries its elements' errors in proportion.", "The states at the Fermi level are averaged over about 0.1 eV.", "The formation energy is relative to hcp Y (ferromagnetic in r²SCAN, unlike the real metal; the moments lower that metal by about 40 meV per Y atom), fcc Ag and hcp Zn.", "Our list of phases has no other structure of this formula, so none was compared."], "values": {"formation_energy_eV_per_atom": -0.242, "energy_above_hull_meV_per_atom": 76, "cohesive_energy_eV_per_atom": 2.8, "band_gap_eV": 0.0, "states_at_fermi_level_per_eV_per_atom": 0.34, "unenhanced_sommerfeld_coefficient_mJ_per_K2_per_mol_of_atoms": 0.8, "density_g_per_cm3": 7.75, "volume_Å3_per_atom": 18.66, "magnetic_order": "none", "dimensions_of_bonding": 3, "is_polar": false, "nearest_neighbours_Å": {"Zn–Zn": 2.45, "Ag–Zn": 2.64, "Y–Zn": 3.02}, "neighbours": {"Y": "6 Zn (2 at 3.02 and 4 at 3.05 Å) and 8 Ag (4 at 3.14 and 4 at 3.22 Å)", "Ag": "5 Zn at 2.64 to 2.91 Å, 2 Ag at 2.93 Å and 4 Y (2 at 3.14 and 2 at 3.22 Å)", "Zn": "1 Zn at 2.45 Å, 5 Ag at 2.64 to 2.91 Å and 3 Y (1 at 3.02 and 2 at 3.05 Å)"}, "lowest_mixture_of_other_formulas": [{"formula": "Y2Ag4Zn3", "space_group": "Fmmm", "share_of_atoms": 0.825, "formation_energy_eV_per_atom": -0.333, "structure_is_from": "Alexandria"}, {"formula": "Y2Ag2Zn15", "space_group": "R-3m", "share_of_atoms": 0.158, "formation_energy_eV_per_atom": -0.268, "structure_is_from": "Alexandria"}, {"formula": "Ag", "share_of_atoms": 0.017}], "energy_above_that_mixture_meV_per_atom": 76}, "structure": {"cell": {"a": 8.543, "b": 4.795, "c": 4.946, "beta": 112.96}, "sites": [["Y", "2a", 0, 0, 0], ["Ag", "4i", 0.2625, 0, 0.6768], ["Zn", "4i", 0.384, 0, 0.2567]], "relaxed_in": "r²SCAN", "before_relaxation": {"source": "a calculated one from the Alexandria database", "space_group": "P-1", "cell": {"a": 4.846, "b": 4.888, "c": 5.046, "alpha": 69.03, "beta": 88.8, "gamma": 60.76}, "sites": [["Y", "1a", 0, 0, 0], ["Ag", "2i", 0.2581, 0.4886, 0.671], ["Zn", "2i", 0.3793, 0.2273, 0.2524]]}}, "notes_on_the_results": {"notes": ["The crystal's relaxation began in space group P-1 with 5 atoms in the primitive cell, and ended within 0.03 Å of the higher symmetry of space group C2/m.", "No lower state came from starting with parallel or opposed spins."]}, "run_times": {"relaxation_and_ground_state": ["The learned potential PET-MAD, first guess at the structure, which DFT may not use (5 atoms): 12 s on 4 vCPUs (Intel Xeon).", "r²SCAN single point, 4 runs (5 atoms): from 10 s (384 k-points, light settings) to 14 s (100 k-points, spin-polarised) on 4 vCPUs (AMD EPYC), summing to 45 s.", "r²SCAN single point, 7 runs (spin-polarised, light settings): from 7 s (5 atoms, 392 k-points) to 16 s (10 atoms, 192 k-points) on 16 vCPUs (AMD EPYC), summing to 80 s.", "r²SCAN relaxation, 2 runs (5 atoms): 19 s (448 k-points, 9 steps) and 21 s (900 k-points, 6 steps) on 16 vCPUs (AMD EPYC).", "r²SCAN single point with band energies (5 atoms, 504 k-points, bands at 1,308 k-points): 15 s on 16 vCPUs (AMD EPYC).", "Together these used 40 vCPU-minutes."]}}